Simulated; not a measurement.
{"formula": "Be2Sn2As3P", "space_group": "C2", "property": "lattice thermal conductivity", "of": {"temperature_K": 300}, "method": {"name": "the phonons' Boltzmann equation with three-phonon, four-phonon and isotope scattering, and wave-like tunnelling between branches, on forces from r²SCAN", "program": "The DFT code, phono3py 4.13 and FourPhonon 1.3, with our own scripts for the force constants", "known_error": "In our test of r²SCAN near 300 K on 44 crystals that are bonded in three dimensions, it lay typically 13% above single crystals' measured values and 50% above polycrystals', and one in ten was off by a factor of 2."}, "notes": ["As and P are ordered here on sites with like surroundings, over which a real sample may mix them at random. The conductivity is the ordered model's. Scattering by disorder is left out, so the disordered alloy's may be several times lower, above all where it mixes unlike masses.", "The conductivity is a mean over directions, for the perfect lattice as it is at 0 K, whether or not that survives to this temperature.", "The force constants were fitted to the forces in 178 randomly displaced supercells, with Born charges found by perturbation theory with r²SCAN.", "The strongest bonds set the cubic forces' share, which says little of a loosely held atom.", "The carriers' medians are weighted by the heat that each mode carries, and that of the free path needn't be the product of the other two. These medians follow whichever modes still carry the heat, so more scattering can raise them.", "Branches are counted from the lowest at each wavevector.", "The phonons' mesh has 1,210 wavevectors, and a listed mode's share of the heat is that of all its equivalent wavevectors together. The modes nearest Γ also stand for the longer waves that the mesh misses, so their shares, and those of the lowest frequencies, depend on the mesh.", "The grains' walls are taken to scatter every phonon. The values by axis within one grain have the bulk crystal's tunnelling.", "An element's sites are numbered in the order in which the structure lists them.", "Wavevectors q are in the reciprocal axes of the conventional cell.", "The values leave out spin–orbit coupling."], "values": {"conductivity_W_per_m_K": 24, "conductivity_by_axis_W_per_m_K": {"a": 24, "b": 25, "c": 25}, "isotopically_pure_conductivity_W_per_m_K": 26, "conductivity_in_100_nm_grains_W_per_m_K": 7.2, "conductivity_by_axis_within_one_100_nm_grain_W_per_m_K": {"a": 6.7, "b": 7.3, "c": 7.5}, "frequency_below_which_heat_is_carried_in_100_nm_grains_cm-1": {"50%": 67, "90%": 142}, "percent_of_heat_by_the_lowest_three_branches_in_100_nm_grains": 67, "lattice_thermal_diffusivity_mm2_per_s": 15, "isochoric_heat_capacity_MJ_per_m3_K": 1.65, "heat_carriers": {"median_free_path_nm": 360, "median_speed_km_per_s": 2.6, "median_lifetime_ps": 130, "percent_of_heat_capacity_that_carries_half_the_heat": 0.79}, "frequency_below_which_heat_is_carried_cm-1": {"50%": 47, "90%": 88}, "percent_of_heat_by_frequency_cm-1": {"0 to 20": 5, "20 to 40": 33, "40 to 60": 30, "60 to 80": 19, "80 to 100": 5, "100 to 120": 2, "over 120": 5}, "percent_of_heat_by_branch": {"1": 38, "2": 23, "3": 27, "4": 3, "5": 2, "6": 2, "7 to 24": 5}, "modes_that_carry_the_most_heat": [{"branch": 3, "at": "q = (0, 1/11, 0)", "equivalent_wavevectors": 2, "frequency_cm-1": 27, "speed_km_per_s": 4.8, "lifetime_ps": 630, "percent_of_heat": 4.2}, {"branch": 3, "at": "q = (1/5, 0, 0)", "equivalent_wavevectors": 2, "frequency_cm-1": 29, "speed_km_per_s": 4.7, "lifetime_ps": 440, "percent_of_heat": 2.9}, {"branch": 1, "at": "q = (1/5, 1/11, 0)", "equivalent_wavevectors": 4, "frequency_cm-1": 21, "speed_km_per_s": 2.5, "lifetime_ps": 820, "percent_of_heat": 2.7}, {"branch": 1, "at": "q = (0, 0, 1/11)", "equivalent_wavevectors": 2, "frequency_cm-1": 17, "speed_km_per_s": 3.1, "lifetime_ps": 740, "percent_of_heat": 2.1}, {"branch": 3, "at": "q = (0, 1/11, 1/11)", "equivalent_wavevectors": 4, "frequency_cm-1": 44, "speed_km_per_s": 5.2, "lifetime_ps": 150, "percent_of_heat": 2.0}, {"branch": 3, "at": "q = (0, 0, 1/11)", "equivalent_wavevectors": 2, "frequency_cm-1": 31, "speed_km_per_s": 5.0, "lifetime_ps": 250, "percent_of_heat": 1.9}, {"branch": 1, "at": "q = (0, 1/11, 1/11)", "equivalent_wavevectors": 4, "frequency_cm-1": 22, "speed_km_per_s": 2.6, "lifetime_ps": 540, "percent_of_heat": 1.8}, {"branch": 1, "at": "q = (1/5, 0, −1/11)", "equivalent_wavevectors": 2, "frequency_cm-1": 17, "speed_km_per_s": 3.0, "lifetime_ps": 610, "percent_of_heat": 1.7}], "heat_capacity_weighted_anharmonic_linewidth_percent_of_frequency": 0.41, "cubic_forces_at_classical_thermal_displacements_percent_of_harmonic": 16, "four_phonon_percent_of_heat_carrying_phonons_scattering": 6, "tunnelling_percent_of_conductivity": 0}, "structure": {"cell": {"a": 12.473, "b": 5.562, "c": 5.561, "beta": 116.28}, "sites": [["Be", "4c", 0.1214, 0, 0.3804], ["Sn", "4c", 0.1241, 0.4876, 0.87], ["As", "2a", 0, 0.7955, 0], ["As", "4c", 0.2499, 0.7439, 0.6952], ["P", "2b", 0, 0.1954, 0.5]], "relaxed_in": "r²SCAN", "starting_structure": "a calculated one from the Open Quantum Materials Database"}, "ground_state": {"method": "r²SCAN", "program": "dft", "energy_above_hull_meV_per_atom": 3, "magnetic_order": "none"}, "notes_on_the_results": {"notes": ["The conductivity would be 7% higher without four-phonon scattering, and 1% lower in the relaxation-time approximation.", "Our own correction for the longest sound waves, which phono3py's mesh samples poorly, gives 13% of the conductivity.", "By the fitted force constants, the lowest optical mode at Γ is 88 cm⁻¹, with 61% of its kinetic energy on Sn and 35% on As (22% on As2 and 13% on As1); and the lowest mode of the waves that double the cell, at q = (1/2, 1/2, 1/2), is 62 cm⁻¹, with 58% of its kinetic energy on Sn and 40% on As (32% on As2).", "A separate calculation of its harmonic spectrum, by frozen waves, found no imaginary mode at its own wavevectors.", "The remaining notes are on the crystal's structure and ground state.", "At its size, the gap in r²SCAN is typically 20 to 40% too narrow, by our tests, and can be under half the real one."]}, "run_times": {"this_property": ["Drawing of randomly displaced supercells: 2 s on 4 vCPUs (AMD EPYC).", "r²SCAN single point, 82 runs: from 8 s (40 atoms, 9 k-points) to 24 s (40 atoms, 24 k-points) on 16 vCPUs (AMD EPYC), summing to 15 min.", "r²SCAN single point, 100 runs: from 13 s (24 atoms, 12 k-points) to 31 s (32 atoms, 12 k-points) on 4 vCPUs (AMD EPYC), summing to 39 min.", "r²SCAN DFPT permittivity and Born charges with their ground state (8 atoms, 128 k-points, 432-point k-mesh for the density and further k-points of its own for the field's response): 76 s on 16 vCPUs (AMD EPYC).", "phono3py and FourPhonon, phonon Boltzmann transport with three-phonon scattering and randomly sampled four-phonon processes, after a fit of force constants to given forces (8 atoms, 1,210 three-phonon q-points): 5.8 min on 16 vCPUs (Intel Xeon).", "Together these used 8.5 vCPU-hours."]}}